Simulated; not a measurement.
{"formula": "In2NpBr6", "space_group": "P2_1/c", "property": "effective masses", "method": {"name": "r²SCAN+rVV10 without spin–orbit coupling or phonons, as the bare bands' conductivity masses, averaged over each edge's carriers at 300 K", "program": "The DFT code and BoltzTraP2 26.3.1", "known_error": "We have no test on magnets or on bands as narrow as its electrons', whose masses depend strongly on the functional, and whose real carriers often hop as small polarons."}, "notes": ["A carrier's mass is the harmonic mean over directions.", "The distance to the next band is the least at one k-point, among the states within 0.1 eV of the edge.", "A density-of-states mass is that of one band with both spins which would hold as many carriers.", "The moments are held in their order, which a real crystal may have lost at 300 K. Another order, even of nearly the same energy, can halve or double a heavy mass.", "In reality an actinide's 5f bands are much changed by spin–orbit coupling and by correlation, which are left out, so the figures for any edge that is made of them are only a rough guide.", "Coordinates of k are in the reciprocal axes of the conventional cell.", "The remaining notes are on the crystal's structure and ground state.", "A partly filled 5f shell has several states in r²SCAN, and a calculation can end in one that is up to 0.1 eV per atom above the lowest, with another gap and another ranking of the magnetic orders.", "The ground state's moments on neptunium are the spins alone, without the orbital moments that spin–orbit coupling brings. The real moments on neptunium, and their order, may be quite different, or they may vanish.", "r²SCAN puts the filled 5f levels of neptunium too high and the empty ones too low, so the real gap may be much wider than r²SCAN's, as it was by 1.5 to 2 eV in our tests of three dioxides.", "r²SCAN+rVV10 can choose the wrong magnetic order, or give one to a crystal that really has none."], "caution": "Some of these results are doubtful; see the notes after them.", "structure": {"cell": {"a": 7.398, "b": 7.855, "c": 12.716, "beta": 124.17}, "sites": [["In", "4e", 0.2815, 0.0842, 0.7598], ["Np", "2a", 0, 0, 0], ["Br", "4e", 0.1619, 0.0133, 0.2553], ["Br", "4e", 0.2325, 0.7041, 0.044], ["Br", "4e", 0.3503, 0.1904, 0.0417]], "relaxed_in": "r²SCAN+rVV10", "starting_structure": "a calculated one from the Open Quantum Materials Database"}, "values": {"electron_mass_mₑ": 19, "electron_masses_by_direction_mₑ": {"at 15° from c": 16, "along b": 19, "at 15° from the normal to the bc plane": 22}, "electron_density_of_states_mass_mₑ": 9.2, "effective_density_of_conduction_states_at_300_K_per_cm3": 7e+20, "conduction_bottom_at": "zone-boundary point k = (0.5, 0, 0)", "distance_to_the_next_conduction_band_of_its_spin_eV": 0.0, "distance_to_the_conduction_bottom_of_the_other_spin_eV": 0.59, "hole_mass_mₑ": 1.6, "hole_masses_by_direction_mₑ": {"at 4° from the normal to the ab plane": 0.82, "at 4° from a": 2.1, "along b": 4.3}, "hole_density_of_states_mass_mₑ": 1.9, "effective_density_of_valence_states_at_300_K_per_cm3": 6.6e+19, "valence_top_at": "near k = (0, 0.42, 0)", "distance_to_the_next_valence_band_of_its_spin_eV": 0.0, "distance_to_the_valence_top_of_the_other_spin_eV": 0.08}, "ground_state": {"method": "r²SCAN+rVV10", "program": "dft", "energy_above_hull_meV_per_atom": 82, "magnetic_order": "ferromagnetic", "kind_of_order_is_decided_in_this_method": false}, "notes_on_the_results": {"notes": ["The gap of these bands, 1.12 eV, is well under HSE06's, 1.95, so their edges may be other states than the real ones, or have other shapes.", "The remaining notes are on the crystal's structure and ground state.", "The crystal's relaxation moved far from the starting structure.", "The magnetic order is undecided, since the lowest states are too close to rank with confidence. The spins lie 7.4 Å or more apart and hardly couple, so they would be paramagnetic at all but the lowest temperatures.", "The gap depends on the order: in r²SCAN+rVV10 and on the same k-points, another state, with opposed spins and no net moment, has a gap that is 0.07 eV wider."]}, "run_times": {"this_property": ["r²SCAN+rVV10 single point with band energies, 6 runs (18 atoms, 80 k-points, spin-polarised): from 1.7 min (bands at 1 k-point) to 14 min (bands at 320 k-points) on 16 vCPUs, summing to 38 min.", "BoltzTraP2, band interpolation and Boltzmann transport (18 atoms, 16 bands, 486 irreducible k-points): 5 s on 4 vCPUs (Intel Xeon).", "Together these used 10 vCPU-hours."]}}